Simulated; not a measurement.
{"formula": "Mg3Ag4", "space_group": "R-3", "property": "plasma frequency and Fermi velocity", "method": {"name": "r²SCAN", "program": "The DFT code and BoltzTraP2 26.3.1", "known_error": "In our tests on 28 metals, its plasma frequencies missed the measured ones by 13% in the median and were mostly too high, most of all in the magnets Fe and FeSn, at 1.7 and 2.6 times the measured."}, "notes": ["The sums over the Fermi surface are at 300 K, without spin–orbit coupling. The plasma frequency is Drude's, unscreened. All electrons are taken to have one mean free path λ, which isn't calculated. Correlations that make electrons heavier are left out."], "caution": "Some of these results are doubtful; see the notes after them.", "structure": {"cell": {"a": 12.32, "c": 5.702}, "sites": [["Mg", "18f", 0.0469, 0.2346, 0.1748], ["Ag", "3a", 0, 0, 0], ["Ag", "3b", 0, 0, 0.5], ["Ag", "18f", 0.0486, 0.2422, 0.6716]], "relaxed_in": "r²SCAN", "starting_structure": "a calculated one from the Alexandria database"}, "values": {"plasma_frequency_eV": 7.64, "rms_fermi_velocity_1e5_m_per_s": 12.0, "resistivity_times_mean_free_path_1e-16_ohm_m2": 10.5, "lowest_plasma_frequency_eV": 7.63, "highest_plasma_frequency_eV": 7.67, "resistivity_times_mean_free_path_along_best_axis_1e-16_ohm_m2": 10.5, "resistivity_times_mean_free_path_along_worst_axis_1e-16_ohm_m2": 10.5}, "ground_state": {"method": "r²SCAN", "program": "dft", "energy_above_hull_meV_per_atom": 12, "magnetic_order": "none"}, "notes_on_the_results": {"notes": ["The plasma frequency is 7.63 eV in the ab plane and 7.67 along c, with a root mean square of 7.64. On their own k-mesh, these sums have 0.28 states per eV and atom at the Fermi level.", "A check of the slopes at some points suggests that the interpolation makes the plasma frequency about 3% too low."]}, "run_times": {"this_property": ["r²SCAN single point with band energies, 28 runs (14 atoms, 200 k-points): from 11 s (bands at 175 k-points) to 80 s (bands at 783 k-points) on 16 vCPUs, summing to 15 min.", "BoltzTraP2, band interpolation and Boltzmann transport, 4 runs (14 atoms, 7 bands): from 16 s (175 irreducible k-points) to 22 s (1,128 irreducible k-points) on 4 vCPUs (Intel Xeon), summing to 71 s.", "BoltzTraP2, band interpolation and Boltzmann transport, 2 runs (14 atoms, 7 bands): 35 s (3,442 irreducible k-points) and 5.5 min (10,178 irreducible k-points) on 32 vCPUs (AMD EPYC).", "Together these used 7.3 vCPU-hours."]}}